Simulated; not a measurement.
{"formula": "EuSb2O4Cl", "space_group": "P4/mmm", "property": "electric field gradients and quadrupole couplings", "method": {"name": "r²SCAN", "program": "dft", "known_error": "In our tests on 74 crystals, none a known magnet or with a U, 83 quadrupole couplings lay typically 10% from the measured ones, but small ones can be far off, and in four salts with nearly degenerate d orbitals Fe's Mössbauer splittings were mostly 1.6 to 3 times too large."}, "notes": ["The gradients are for atoms at rest. Vzz is the tensor's principal value of largest size. A coupling is the size of eQVzz/h, for the isotope's tabulated quadrupole moment Q (Stone, IAEA, INDC(NDS)-0833, 2021).", "Spin–orbit coupling is left out, which can move the gradients at and beside Eu and Sb. In our tests it moved some heavy elements' by next to nothing, and Bi's in Bi₂Se₃ by over half.", "The gradients are those of the magnetic state, whose order, uneven filling of the orbitals or slight distortion can give a site a gradient or an asymmetry that the structure's symmetry forbids. Where it makes a site's atoms differ, the largest is given. An NQR line leaves out the hyperfine field of that order, which would split it.", "The remaining notes are on the crystal's structure and ground state.", "r²SCAN puts Eu's filled 4f levels too high, which narrows the gap of a compound of divalent Eu or closes it, and its volume can be 5% too small. It also binds trivalent Eu too weakly, by about 0.6 eV for each Eu atom beyond its usual error, in our test against measurement.", "Beside the open 4f shell of trivalent Ce, Eu or Yb, the gap in r²SCAN usually opens at the 4f levels, and was 4 to 8 times too narrow in our tests on five oxides.", "r²SCAN can choose the wrong magnetic order, or give one to a crystal that really has none."], "caution": "Some of these results are doubtful; see the notes after them.", "structure": {"cell": {"a": 3.799, "c": 8.86}, "sites": [["Eu", "1a", 0, 0, 0], ["Sb", "2h", 0.5, 0.5, 0.2806], ["O", "4i", 0, 0.5, 0.1644], ["Cl", "1b", 0, 0, 0.5]], "relaxed_in": "r²SCAN", "starting_structure": "a calculated one from the Alexandria database"}, "values": {"sites": {"Eu": {"Vzz_1e21_V_per_m2": null}, "Sb": {"Vzz_1e21_V_per_m2": -17.5, "asymmetry": 0.0, "isotope": "121Sb", "quadrupole_coupling_size_MHz": 229, "highest_NQR_line_MHz": 68.8}, "O": {"Vzz_1e21_V_per_m2": 7.77, "asymmetry": 0.84, "isotope": "17O", "quadrupole_coupling_size_MHz": 4.81, "highest_NQR_line_MHz": 1.3}, "Cl": {"Vzz_1e21_V_per_m2": 1.46, "asymmetry": 0.0, "Vzz_axis": "along c", "isotope": "35Cl", "quadrupole_coupling_size_MHz": 2.88, "highest_NQR_line_MHz": 1.44}}}, "ground_state": {"method": "r²SCAN", "program": "dft", "energy_above_hull_meV_per_atom": 33, "magnetic_order": "antiferromagnetic"}, "notes_on_the_results": {"notes": ["In 10²¹ V/m², Vzz comes out as −12.4 (asymmetry 0.00) at Eu. That isn't given as a value, since the f shell isn't half full, and this calculation can't be relied on for which of its orbitals are filled.", "By Löwdin's projections, Cl's p orbital along the axis of Vzz holds 1.85 electrons, and the two across it 1.86 each on average. These counts move charge from anions to cations, so they compare only between sites with like neighbours, and to about 0.03 electron. In our tests an imbalance of under 0.2 electron followed the gradient poorly.", "Where the asymmetry is near 1, Vzz's sign and axis say little.", "The remaining notes are on the crystal's structure and ground state.", "Another structure of this formula, one built by analogy with a form of YSb₂O₄Cl, in space group P42_12, lies 32 meV per atom below the crystal.", "Its Eu has a moment of about 6 μB, which marks it as trivalent, or nearly so. The real trivalent ion has no moment in its ground state, since its orbital moment, which is left out here, cancels its spin. r²SCAN also puts its one empty majority-spin 4f level at or just above the Fermi level, which closes any real gap or makes it far too narrow."]}, "run_times": {"this_property": ["r²SCAN single point with electric field gradients (16 atoms, 400 k-points, spin-polarised): 19 s on 16 vCPUs (Intel Xeon).", "r²SCAN single point (16 atoms, 400 k-points, spin-polarised): 14 s on 16 vCPUs (AMD EPYC).", "Together these used 8.8 vCPU-minutes."]}}